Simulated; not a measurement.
{"formula": "Sc4ZrZn", "space_group": "P4/mmm", "property": "optical response and colour of a metal", "method": {"name": "r²SCAN", "program": "dft", "known_error": "In our tests on 21 metals, its reflectance near 633 nm missed the measured one by 4 percentage points in the median, but by 19 to 28 in copper, TiN and AuAl₂, and in an earlier test by 38 in VN."}, "notes": ["The spectrum is that of independent particles, without local fields or spin–orbit coupling. The free electrons' damping isn't calculated, but taken as 0.1 eV. The transitions between bands are smeared by 0.1 eV, and their lifetimes, which would smooth peaks and dips, are left out.", "A reflectance is a flat surface's at normal incidence, and the colour is that of its mirror reflection in daylight. They and ε are means over polarisations. The film is free-standing and has that mean ε, and the sunlight is AM1.5G. The sphere is far smaller than the wavelength, and a value for a range is a mean over photon energy.", "The lowest plasmon is taken as the first energy at which ε₁ rises through zero with an ε₂ under 2, or under 5 if that zero is sharp. The strongest peak of energy loss can lie far higher. Over 8 eV ε₁ often grazes zero, so the plasmon can be many eV wide, and another zero could have counted. Its energy hasn't been tested against measurement."], "values": {"unscreened_plasma_energy_of_free_electrons_eV": 2.81, "least_unscreened_plasma_energy_over_polarisations_eV": 2.31, "polarisation_of_plasmon_and_onset": "across c", "lowest_plasmon_eV": 13.73, "interband_onset_eV": null, "reflectance_percent": {"450 nm": 46, "550 nm": 47, "633 nm": 53, "650 nm": 54}, "permittivity_at_633_nm": {"ε1": -3.8, "ε2": 13}, "interband_ε2": {"0.5 eV": 80, "0.75 eV": 53, "1 eV": 35, "1.25 eV": 29, "1.5 eV": 22, "2 eV": 13, "3 eV": 11, "5 eV": 4.6}, "plasmonic_quality_−ε1/ε2_at_633_nm": 0.3, "colour_CIELAB": {"L*": 75, "a*": 4, "b*": 3, "C*": 5}, "sunlight_absorbed_by_an_opaque_piece_percent": 42, "daylight_through_a_10_nm_film_percent": 36, "width_of_hyperbolic_range_eV": 0.0, "absorption_of_a_small_sphere_in_water_um2_per_um3": {"400 to 700 nm": 22, "700 to 1350 nm": 6.0}, "mean_interband_ε2_from_800_to_2500_nm": 40}, "structure": {"cell": {"a": 3.267, "c": 12.737}, "sites": [["Sc", "2g", 0, 0, 0.3675], ["Sc", "2h", 0.5, 0.5, 0.1727], ["Zr", "1a", 0, 0, 0], ["Zn", "1d", 0.5, 0.5, 0.5]], "relaxed_in": "r²SCAN", "starting_structure": "a calculated one from the Alexandria database"}, "ground_state": {"method": "r²SCAN", "program": "dft", "energy_above_hull_meV_per_atom": 59, "magnetic_order": "none"}, "notes_on_the_results": {"notes": ["The free electrons' plasma energy is 2.81 eV (3.0 across c and 2.3 along c). The plasmon is given for light polarised across c, where the crystal conducts best. That polarisation's ε₁ first rises through zero at 2.36 eV, but with an ε₂ of 11 that is too damped to count as a plasmon. The lowest zero that is sharp, or has little loss, is the plasmon at 13.73 eV.", "Up to 8 eV, the mean ε₂ of the transitions between bands has a local peak of 5.6 at 6.0 eV. For light polarised across c, the ε₂ of the transitions between bands is already over 1 at 0.3 eV, the lowest energy that is looked at, so no onset is given. A clear window, in which it stays under 1 just above the plasmon, is looked for only where the plasmon lies under 5 eV.", "At 633 nm, depending on the polarisation, it reflects 52% across c and 56% along c, a contrast of 4 points.", "The absorption of a small sphere of it in water has no strong, clear peak between 0.5 and 5 eV, but rises to 104 μm² per μm³ by 5 eV. The sphere's plasmon needs ε₁ near −3.5 and a small ε₂.", "From 2.36 eV to 3.03 eV, ε₁ is negative for one polarisation and positive for another, and that is the widest of several such stretches. But to count as hyperbolic it has to be larger in size than ε₂ in both, and no such range is 0.05 eV wide. Within that stretch it comes nearest at 2.92 eV, where ε is 0.85 + 12i across c and −2.4 + 7.8i along c."]}, "run_times": {"this_property": ["r²SCAN single point with independent-particle optics (6 atoms, 484 k-points, 242-point k-mesh for the optics, 99 bands, k·p interpolation between the k-points): 59 s on 4 vCPUs (AMD EPYC)."]}}